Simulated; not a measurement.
{"formula": "Sr2GaBiSb", "space_group": "Pmmn", "property": "electric field gradients and quadrupole couplings", "method": {"name": "r²SCAN+rVV10", "program": "dft", "known_error": "In our tests on 74 crystals, 83 quadrupole couplings of various elements lay typically 10% from the measured ones, and within 25% four times in five, though small ones can be far off."}, "notes": ["The gradients are for atoms at rest. Vzz is the tensor's principal value of largest size. A coupling is the size of eQVzz/h, for the isotope's tabulated quadrupole moment Q (Stone, IAEA, INDC(NDS)-0833, 2021, and for Bi arXiv:2503.19488). The gradients are calculated with harder PAW data than usual, which can change the gradients at elements other than Bi by about a tenth.", "Spin–orbit coupling is left out, which can move the gradients at and beside Bi and Sb. In our tests it moved some heavy elements' by next to nothing, and Bi's in Bi₂Se₃ by over half."], "caution": "Some of these results are doubtful; see the notes after them.", "values": {"sites": {"Sr": {"Vzz_1e21_V_per_m2": 0.82, "asymmetry": 0.43, "isotope": "87Sr", "quadrupole_coupling_size_MHz": 6.02, "highest_NQR_line_MHz": 0.988}, "Ga": {"Vzz_1e21_V_per_m2": 8.38, "asymmetry": 0.82, "isotope": "69Ga", "quadrupole_coupling_size_MHz": 34.7, "highest_NQR_line_MHz": 19.2}, "Bi": {"Vzz_1e21_V_per_m2": 64.6, "asymmetry": 0.3, "Vzz_axis": "along a", "isotope": "209Bi", "quadrupole_coupling_size_MHz": 659, "highest_NQR_line_MHz": 109}, "Sb": {"Vzz_1e21_V_per_m2": 21.6, "asymmetry": 0.38, "isotope": "121Sb", "quadrupole_coupling_size_MHz": 284, "highest_NQR_line_MHz": 82.8}}}, "structure": {"origin_choice": 2, "cell": {"a": 4.988, "b": 8.501, "c": 7.897}, "sites": [["Sr", "4e", 0.25, 0.5068, 0.2302], ["Ga", "2a", 0.25, 0.25, 0.5702], ["Bi", "2b", 0.25, 0.75, 0.5893], ["Sb", "2a", 0.25, 0.25, 0.9036]], "relaxed_in": "r²SCAN+rVV10", "starting_structure": "a calculated one from the Alexandria database"}, "ground_state": {"method": "r²SCAN+rVV10", "program": "dft", "energy_above_hull_meV_per_atom": 79, "magnetic_order": "none"}, "notes_on_the_results": {"notes": ["By Löwdin's projections, Bi's p orbital along the axis of Vzz holds 0.95 electrons, and the two across it 1.29 each on average. These counts move charge from anions to cations, so they compare only between sites with like neighbours, and to about 0.03 electron. In our tests such counts followed large changes of a gradient, but not always those of about 10%.", "At Sr, Ga and Sb, a coarser mesh of k-points may change the gradient by up to a quarter, or by 0.04 × 10²¹ V/m² where it is small.", "Where the asymmetry is near 1, Vzz's sign and axis say little.", "The remaining notes are on the crystal's structure and ground state.", "The crystal's relaxation began in space group P2_1/m with 10 atoms in the primitive cell, and ended within 0.03 Å of the higher symmetry of space group Pmmn."]}, "run_times": {"this_property": ["r²SCAN+rVV10 single point with electric field gradients, 2 runs (10 atoms, 800 eV cutoff): 1.7 min (560 k-points) and 2.3 min (1,176 k-points) on 16 vCPUs (AMD EPYC).", "r²SCAN+rVV10 single point (10 atoms, 280 k-points): 24 s on 16 vCPUs (AMD EPYC).", "Together these used 70 vCPU-minutes."]}}